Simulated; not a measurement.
{"title": "Selective deposition: binding and first reactions of benzotriazole on bare Cu(111)", "notation": "A star marks what is bound to the surface.", "series": [{"series": "Selective deposition: benzotriazole on each surface", "what_changes": "the surface"}, {"series": "Selective deposition: each inhibitor on bare Cu(111)", "what_changes": "the inhibitor"}], "method": {"slab": "The slab was cut from the bulk crystal, with 4 atomic layers. The lowest 2 are held at the bulk's places. For this record DFT relaxed all but the 32 held atoms of the slab's 64 (Cu₆₄), in a periodic cell of 10.07 by 10.07 Å at 120° (0.88 nm²) that is 27.5 Å high.", "dft": "Plane-wave PAW DFT, with a cutoff of 510 eV (around which the plane waves fade out), a 4×4 mesh of k-points shifted from Γ by 0.5 and 0.5 of a step, Gaussian smearing of 0.2 eV and a dipole correction. Each gas is one molecule in a box, at the same cutoff. Structures were converged on r²SCAN+rVV10's own forces, to 0.03 eV/Å unless a doubt says otherwise, by our optimiser, in which a learned potential only chooses the next point. Each energy is then a single point with a search for lower electronic states, magnetic ones included. The values in optB88-vdW, rev-vdW-DF2 and RPBE are such single points on r²SCAN+rVV10's structures, and not those methods' own minima or saddles. RPBE has no dispersion term, so can put a state that dispersion binds, as it does a large adsorbed molecule, far too high.", "search_for_poses": "Poses of the whole molecule were proposed by the learned potential PET-MAD-S 1.6.0 and another learned potential, from 240 starts and by brief heating. DFT relaxed 6 of the lowest. The bound state is the lowest that stayed whole, of those and of the reactions' own starts, and a lower one may exist.", "search_for_reactions": "The sorts of reaction were chosen by rule, from the molecule's groups and the face's sites. Each was searched with the potential PET-MAD (PET-MAD-S 1.6, learned from r²SCAN without spin), with D3(BJ) added, from many docked starts at a few sites of each kind and from the lowest poses, by climbing from half-made bonds and by driving them. DFT followed the likeliest paths of the likeliest sorts, going by their tops and by how firmly their products are held. A product is its own path's, and a lower one may lie at another site. A saddle has a negative curvature in DFT, and was followed down on both sides. No barrier was searched for between the gas, the bound state and a path's own start. A lower path, or another reaction altogether, may exist.", "warnings": "The optimiser's points go through the program's interface for dynamics, which can warn of a trajectory's energy whenever the search jumps to an unrelated structure. A real change of electronic state at a given structure shows against its single point, and is then listed as a doubt.", "states": "All of these are r²SCAN+rVV10's, unless a key names another method. An atom's number is its place in the cell, and a bonded neighbour is any atom within about 1.3 times the sum of the covalent radii, which at a saddle can be a mere contact. Energies count from the surface before the step, with any arriving gas far away. An imaginary wavenumber is from DFT's curvature along a direction that the optimiser's model gave, so its size is a lower limit. Where a molecule has no bound empty level, its LUMO is a state of its box. A d band's centre is taken from 10 eV below the Fermi level to 5 eV above. The dipole is the whole cell's, and is positive where its positive end is on top. Lists of vibrations hold the other atoms still, and so can give a smaller imaginary one. Positions are those of the molecule and the atoms that hold it, with the vacuum along +z."}, "known_errors": ["This method's transition states missed our check against measurements: r²SCAN+rVV10 put 18 of 19, mostly of small molecules on silicon and metals, lower against the gas than experiments do, and was off by 0.38 eV on average (76% of their mean size, or 3.7 decades in a rate at 250 °C), and rev-vdW-DF2 by 0.30 eV (59%). A second check judged r²SCAN+rVV10's mean errors by pass marks that we fixed beforehand. Its measurements are mostly of small molecules, and its desorptions mostly of weakly bound ones, near 200 K. The 55 free-energy barriers to desorption from metals were 22% off, mostly too high, which passes, but is no better than guessing one value for all (rev-vdW-DF2 was 30% off, mostly too low, and misses). Without Au and Ag r²SCAN+rVV10's error is 32%, which would miss. The 31 on bare oxides and graphite were 18% off, which passes (rev-vdW-DF2 was 29% off, and misses). The 20 prefactors of desorption were 1.5 decades off, mostly too high, which only just passes, but is no better than guessing one value for all. The 16 free-energy barriers to a first reaction on metals were 26% off, mostly too low, which misses (rev-vdW-DF2 was 26% off, mostly too low, and misses). The 14 free-energy barriers to a layer's decomposition on metals were 51% off, mostly too high, which misses, and is no better than guessing one value for all (rev-vdW-DF2 was 50% off, and misses). The worst was four times too high, in a perfect layer that left its fragments no free site, and 3 more layers gave no value. The 10 chances that a precursor reacts at a collision were 4.2 decades off, too high in 8, which misses, and is no better than guessing one value for all (rev-vdW-DF2 was 4.0 decades off, too high in 8, and misses). About half of those references are our estimates from the dose that saturates a face, whereas the calculation is for its best site. The 12 chances that H₂ or CH₄ reacts at a collision with a metal were 1.6 decades off, too high in 12, which passes (rev-vdW-DF2 was 1.0 decades off, too high in 10, and passes). The 43 full layers' densities were 27% off, which misses. On metals the outcome was right for 42 of 43 molecules that react on heating, and 18 of 27 that leave whole, which misses. Another 5 of its slowest cases hadn't ended. No rate was checked for a precursor of Mo, Ru or Hf, on a native oxide, or for any precursor on a layer.", "In r²SCAN+rVV10, 39 bound states moved by 0.02 eV on average (1% of the binding), and by 0.2 eV at most. The tops of 34 fastest reactions moved by 0.11 eV (11% of the barrier): four were lower by 0.1 to 0.5 eV, and three were higher, the worst by 0.8 and 1.2 eV. Once a slower reaction's top fell by 0.5 eV, which made it the fastest. Both searches share their potentials and their rules for sites, so they can miss the same path.", "Outside the rates, energies are electronic ones, extrapolated to no smearing, with no zero-point, thermal or entropy terms and no spin–orbit coupling. They hold for this slab and coverage, and the slab's size wasn't varied for this case.", "The face is one ideal slab, without steps, defects or impurities other than any that its description names, and it carries one such molecule in each cell.", "These are calculated steps on ideal slabs, and no forecast of whether or where a film grows, even where the methods agree. A rule that we built on such steps called 22 of 50 published cases of selective deposition rightly (44%), where always saying “no selectivity” gets 25."], "binding": {"value": {"quantity": "adsorption energy, which is negative where it binds. With its sign turned it's the barrier to desorption, if none lies in the way of adsorption", "eV": {"r²SCAN+rVV10": -1.11, "optB88-vdW": -0.88, "rev-vdW-DF2": -0.79, "RPBE": 0.47}, "agreement": "The slab's 3 methods with dispersion agree on the sign, and span 0.32 eV, or 29% of r²SCAN+rVV10's value. RPBE, without dispersion, has the opposite sign to r²SCAN+rVV10."}, "relaxed_poses_above_the_lowest_in_r²SCAN+rVV10_eV": "0.00, 0.00, 0.00, 0.01, 0.15, 0.15. These are the relaxations' own energies, before any search for a lower magnetic state.", "held_by": "2 bonds between its N and the face's Cu", "shortest_distances_Å": {"its N to the face's Cu": 2.09}, "states": {"the surface alone": {"bonded_neighbours_Å": {"Cu50": "9 Cu at 2.50 to 2.52", "Cu54": "9 Cu at 2.50 to 2.52"}, "bader_charges_e": {"Cu50": -0.03, "Cu54": -0.03}, "work_function_eV": 4.93, "d_band_centres_from_the_fermi_level_eV": {"Cu50": -2.64, "Cu54": -2.64}, "dipole_e_Å": 0.0}, "the free molecule": {"bonded_neighbours_Å": {"N69": "H77 1.01, C68 1.36, N70 1.36", "N70": "N71 1.29, N69 1.36", "N71": "N70 1.29, C72 1.38"}, "bader_charges_e": {"N69": -0.84, "N70": -0.05, "N71": -0.53}, "homo_lumo_gap_eV": {"r²SCAN+rVV10": 4.18}}, "the bound molecule": {"bonded_neighbours_Å": {"Cu50": "N70 2.09, 9 Cu at 2.50 to 2.60", "Cu54": "N71 2.09, 9 Cu at 2.50 to 2.60", "N69": "H77 1.01, N70 1.35, C68 1.36", "N70": "N71 1.32, N69 1.35, Cu50 2.09", "N71": "N70 1.32, C72 1.37, Cu54 2.09"}, "bader_charges_e": {"Cu50": 0.14, "Cu54": 0.16, "N69": -0.82, "N70": -0.14, "N71": -0.65, "sum over the atoms from the gas": -0.05}, "work_function_eV": 3.3, "dipole_e_Å": 0.8}}, "vibrations": {"method": "r²SCAN+rVV10, harmonic, with imaginary wavenumbers written as negative", "moving_atoms": "C6H5N3", "zero_point_energy_less_the_reactants_eV": 0.02, "wavenumbers_per_cm": [3540, 3194, 3185, 3171, 3163, 1642, 1616, 1525, 1474, 1423, 1399, 1314, 1292, 1270, 1205, 1172, 1143, 1054, 1028, 998, 994, 948, 914, 852, 795, 766, 750, 649, 632, 574, 548, 523, 434, 426, 282, 233, 152, 122, 74, 63, 29, 21]}, "positions_Å": "Cu50 -1.31 8.01 12.22; Cu54 1.29 8.01 12.25; C65 2.23 4.97 16.12; C66 1.04 4.40 16.61; C67 -0.20 4.95 16.35; C68 -0.21 6.09 15.55; N69 -1.19 6.87 15.03; N70 -0.68 7.79 14.20; N71 0.63 7.69 14.21; C72 0.98 6.65 15.04; C73 2.23 6.10 15.33; H74 3.18 4.49 16.34; H75 1.10 3.50 17.21; H76 -1.11 4.50 16.71; H77 -2.19 6.70 14.98; H78 3.13 6.53 14.92"}, "reactions": [{"sort": "scission of its N–H bond", "equation": "benzotriazole → C₆H₄N₃* + H*, by N–H scission", "reacting_bonds": {"where_the_path's_search_began": "over one Cu atom", "bonds_to_break": ["N69–H77"], "pairs_that_the_search_drew_together": ["H77–Cu51", "N69–Cu51"]}, "outcome": "One saddle was found on the path.", "values": [{"quantity": "barrier, from the bound molecule to the highest saddle", "eV": {"r²SCAN+rVV10": 0.79, "optB88-vdW": 0.85, "rev-vdW-DF2": 0.82, "RPBE": 1.03}, "agreement": "The slab's 3 methods with dispersion span 0.06 eV, or 8% of r²SCAN+rVV10's value."}, {"quantity": "energy of the highest saddle, from the reactants apart", "eV": {"r²SCAN+rVV10": -0.33, "optB88-vdW": -0.03, "rev-vdW-DF2": 0.03, "RPBE": 1.5}, "agreement": "The slab's 3 methods with dispersion lie on both sides of zero, and span 0.36 eV, or 109% of r²SCAN+rVV10's value. RPBE, without dispersion, has the opposite sign to r²SCAN+rVV10."}, {"quantity": "reaction energy with all the products on the surface, from the reactants apart", "eV": {"r²SCAN+rVV10": -1.35, "optB88-vdW": -0.95, "rev-vdW-DF2": -0.89, "RPBE": 0.2}, "agreement": "The slab's 3 methods with dispersion agree on the sign, and span 0.46 eV, or 34% of r²SCAN+rVV10's value. RPBE, without dispersion, has the opposite sign to r²SCAN+rVV10."}], "states": [{"state": "the path's start", "is": "a minimum", "energy_eV": -1.1, "lengths_Å": {"N69–H77": 1.01, "H77–Cu51": 3.77, "N69–Cu51": 3.39}, "bonded_neighbours_Å": {"Cu51": "9 Cu at 2.44 to 2.61", "N69": "H77 1.01, N70 1.35, C68 1.36", "H77": "N69 1.01"}, "bader_charges_e": {"Cu51": -0.03, "N69": -0.82, "H77": 0.47, "sum over the atoms from the gas": -0.04}, "work_function_eV": 3.27, "dipole_e_Å": 0.81, "other_bonds_since_the_reactants": "Cu50–N71 and Cu62–N70 formed"}, {"state": "the saddle", "is": "a saddle", "energy_eV": -0.33, "lengths_Å": {"N69–H77": 1.43, "H77–Cu51": 1.97, "N69–Cu51": 2.67}, "imaginary_wavenumber_per_cm": 1295, "bonded_neighbours_Å": {"Cu51": "9 Cu at 2.41 to 2.70", "N69": "N70 1.34, C68 1.37", "H77": "none"}, "bader_charges_e": {"Cu51": 0.05, "N69": -0.68, "H77": 0.1, "sum over the atoms from the gas": -0.48}, "work_function_eV": 4.19, "dipole_e_Å": 0.37, "other_bonds_since_the_reactants": "Cu50–N71 and Cu62–N70 formed"}, {"state": "the path's end", "is": "a minimum", "energy_eV": -1.35, "lengths_Å": {"N69–H77": 3.3, "H77–Cu51": 1.74, "N69–Cu51": 3.77}, "bonded_neighbours_Å": {"Cu51": "H77 1.74, 9 Cu at 2.48 to 2.66", "N69": "N70 1.30, C68 1.36", "H77": "Cu52 1.70, Cu51 1.74, Cu63 1.75"}, "bader_charges_e": {"Cu51": 0.16, "N69": -0.57, "H77": -0.3, "sum over the atoms from the gas": -0.9}, "work_function_eV": 4.46, "dipole_e_Å": 0.24, "other_bonds_since_the_reactants": "Cu50–N71, Cu52–H77, Cu62–N70 and Cu63–H77 formed"}], "vibrations_at_its_top": {"method": "r²SCAN+rVV10, harmonic, with imaginary wavenumbers written as negative", "moving_atoms": "C6H5N3", "zero_point_energy_less_the_reactants_eV": -0.22, "wavenumbers_per_cm": [3193, 3185, 3174, 3166, 1627, 1600, 1507, 1459, 1416, 1322, 1278, 1263, 1166, 1159, 1142, 1112, 1022, 996, 979, 953, 918, 910, 860, 797, 777, 760, 691, 637, 615, 576, 552, 440, 433, 310, 260, 191, 126, 104, 68, 37, 31, -1298]}, "positions_Å": {"the saddle": "Cu50 3.83 -0.77 12.23; Cu51 2.48 1.56 12.02; Cu62 1.23 -0.73 12.25; C65 5.57 1.92 15.85; C66 4.60 2.93 16.03; C67 3.28 2.75 15.67; C68 2.95 1.52 15.11; N69 1.78 1.07 14.55; N70 2.04 -0.14 14.04; N71 3.31 -0.51 14.23; C72 3.91 0.51 14.92; C73 5.24 0.69 15.30; H74 6.59 2.11 16.14; H75 4.92 3.88 16.44; H76 2.54 3.54 15.80; H77 1.20 1.84 13.49; H78 5.98 -0.08 15.15", "the path's end": "Cu50 3.84 -0.71 12.21; Cu51 2.51 1.50 12.17; Cu52 1.25 3.64 12.18; Cu62 1.15 -0.78 12.21; Cu63 -0.02 1.49 12.17; C65 4.72 0.96 17.04; C66 3.55 0.95 17.83; C67 2.34 0.53 17.33; C68 2.31 0.11 15.99; N69 1.28 -0.33 15.22; N70 1.79 -0.58 14.05; N71 3.13 -0.32 13.98; C72 3.49 0.12 15.21; C73 4.72 0.54 15.72; H74 5.65 1.30 17.48; H75 3.61 1.29 18.86; H76 1.44 0.52 17.92; H77 1.25 2.22 13.13; H78 5.62 0.55 15.12"}}, {"sort": "scission of its N–N bond", "equation": "benzotriazole → C₆H₅N₃*, with its ring open", "reacting_bonds": {"where_the_path's_search_began": "over one Cu atom", "bonds_to_break": ["N70–N69"], "pairs_that_the_search_drew_together": ["N70–Cu51", "N69–Cu51"]}, "outcome": "One saddle was found on the path.", "values": [{"quantity": "barrier, from the bound molecule to the highest saddle", "eV": {"r²SCAN+rVV10": 1.1, "optB88-vdW": 1.05, "rev-vdW-DF2": 1.11, "RPBE": 1.38}, "agreement": "The slab's 3 methods with dispersion span 0.06 eV, or 5% of r²SCAN+rVV10's value."}, {"quantity": "energy of the highest saddle, from the reactants apart", "eV": {"r²SCAN+rVV10": -0.01, "optB88-vdW": 0.18, "rev-vdW-DF2": 0.32, "RPBE": 1.85}, "agreement": "The slab's 3 methods with dispersion lie on both sides of zero, and span 0.33 eV."}, {"quantity": "reaction energy with all the products on the surface, from the reactants apart", "eV": {"r²SCAN+rVV10": -0.84, "optB88-vdW": -0.42, "rev-vdW-DF2": -0.32, "RPBE": 1.33}, "agreement": "The slab's 3 methods with dispersion agree on the sign, and span 0.52 eV, or 62% of r²SCAN+rVV10's value. RPBE, without dispersion, has the opposite sign to r²SCAN+rVV10."}], "states": [{"state": "the saddle", "is": "a saddle", "energy_eV": -0.01, "lengths_Å": {"N70–N69": 2.13, "N70–Cu51": 2.73, "N69–Cu51": 1.97}, "imaginary_wavenumber_per_cm": 218, "bonded_neighbours_Å": {"Cu51": "N69 1.97, 9 Cu at 2.47 to 2.72", "N69": "H77 1.01, C68 1.37, Cu51 1.97", "N70": "N71 1.24, Cu62 1.97"}, "bader_charges_e": {"Cu51": 0.2, "N69": -1.08, "N70": -0.22, "sum over the atoms from the gas": -0.54}, "work_function_eV": 3.96, "dipole_e_Å": 0.48, "other_bonds_since_the_reactants": "Cu50–N71 and Cu62–N70 formed"}, {"state": "the path's end", "is": "a minimum", "energy_eV": -0.84, "lengths_Å": {"N70–N69": 2.94, "N70–Cu51": 2.1, "N69–Cu51": 2.02}, "bonded_neighbours_Å": {"Cu51": "N69 2.02, N70 2.10, 9 Cu at 2.54 to 2.63", "N69": "H77 1.02, C68 1.42, Cu56 1.98, Cu51 2.02", "N70": "N71 1.24, Cu62 1.90, Cu50 1.98, Cu51 2.10"}, "bader_charges_e": {"Cu51": 0.33, "N69": -1.18, "N70": -0.55, "sum over the atoms from the gas": -1.01}, "work_function_eV": 4.16, "dipole_e_Å": 0.38, "other_bonds_since_the_reactants": "Cu50–N70, Cu56–N69 and Cu62–N70 formed"}]}, {"sort": "scission of one of its C–H bonds", "equation": "benzotriazole → C₆H₄N₃* + H*, by C–H scission", "reacting_bonds": {"where_the_path's_search_began": "at a C bonded to two C and one H, with the molecule's H brought to a Cu atom bonded to nine Cu, and its C to a Cu atom bonded to nine Cu", "bonds_to_break": ["C73–H78"], "pairs_that_the_search_drew_together": ["H78–Cu52", "C73–Cu63"]}, "outcome": "One saddle was found on the path.", "values": [{"quantity": "barrier, from the bound molecule to the highest saddle", "eV": {"r²SCAN+rVV10": 1.14, "optB88-vdW": 1.27, "rev-vdW-DF2": 1.18, "RPBE": 1.16}, "agreement": "The slab's 3 methods with dispersion span 0.13 eV, or 11% of r²SCAN+rVV10's value."}, {"quantity": "energy of the highest saddle, from the reactants apart", "eV": {"r²SCAN+rVV10": 0.03, "optB88-vdW": 0.4, "rev-vdW-DF2": 0.39, "RPBE": 1.63}, "agreement": "The slab's 3 methods with dispersion agree on the sign, and span 0.37 eV."}, {"quantity": "reaction energy with all the products on the surface, from the reactants apart", "eV": {"r²SCAN+rVV10": -0.78, "optB88-vdW": -0.3, "rev-vdW-DF2": -0.29, "RPBE": 1.04}, "agreement": "The slab's 3 methods with dispersion agree on the sign, and span 0.49 eV, or 63% of r²SCAN+rVV10's value. RPBE, without dispersion, has the opposite sign to r²SCAN+rVV10."}], "states": [{"state": "the saddle", "is": "a saddle", "energy_eV": 0.03, "lengths_Å": {"C73–H78": 1.56, "H78–Cu52": 1.94, "C73–Cu63": 2.01}, "imaginary_wavenumber_per_cm": 996, "bonded_neighbours_Å": {"Cu52": "9 Cu at 2.48 to 2.61", "Cu63": "H78 1.67, C73 2.01, 9 Cu at 2.49 to 2.64", "C73": "C65 1.40, C72 1.40, Cu63 2.01", "H78": "Cu63 1.67"}, "bader_charges_e": {"Cu52": 0.02, "Cu63": 0.16, "C73": -0.17, "H78": -0.08, "sum over the atoms from the gas": -0.38}, "work_function_eV": 2.97, "dipole_e_Å": 0.96, "other_bonds_since_the_reactants": "Cu51–N71 formed"}, {"state": "the path's end", "is": "a minimum", "energy_eV": -0.78, "lengths_Å": {"C73–H78": 3.14, "H78–Cu52": 1.73, "C73–Cu63": 2.3}, "bonded_neighbours_Å": {"Cu52": "H78 1.73, 9 Cu at 2.50 to 2.59", "Cu63": "H78 1.76, C73 2.30, 9 Cu at 2.47 to 2.66", "C73": "C65 1.41, C72 1.41, Cu62 2.02, Cu63 2.30", "H78": "Cu64 1.70, Cu52 1.73, Cu63 1.76"}, "bader_charges_e": {"Cu52": 0.09, "Cu63": 0.21, "C73": -0.24, "H78": -0.32, "sum over the atoms from the gas": -0.76}, "work_function_eV": 3.0, "dipole_e_Å": 0.95, "other_bonds_since_the_reactants": "Cu51–N71, Cu62–C73, Cu63–H78 and Cu64–H78 formed"}]}], "rates": {"about": "Rates are by transition-state theory, from each named method's energies on r²SCAN+rVV10's structures, with a value for each temperature. The spread is the range of the methods' logarithms. rev-vdW-DF2 and optB88-vdW are close kin, so their agreement shows little. Gases are ideal, with their translation, rigid rotation, symmetry number and spin. Calculated vibrations are r²SCAN+rVV10's harmonic ones, of the whole molecule and of the surface's light atoms that it engages. A small imaginary one counts as real, and any under 50 cm⁻¹ is raised to that. Estimated vibrations come from a rule of ours, which turns a gas's rigid motions into soft vibrations and is fitted to calculated ones, so their prefactors are only typical ones. On 919 calculated states, most of them outside that fit, it misses the free energy's thermal part by 12% on average (about 13-fold in a rate at 280 °C), and by far more with bulky ligands, so it's shifted to match a like calculated state where there is one. Every site is taken to cover 0.2 nm², to match the calculated one, to ignore its neighbours and to trap each molecule that strikes it while it's empty. Desorption follows from that by detailed balance. “At once” marks a constant over kT/h, about 10¹³ s⁻¹, where this theory fails and no spread is given. A reaction's rate is how fast an unreacted site is converted for good, if that were its only reaction. A product can fall back until its by-product leaves, or until a further step uses it up, which is assumed to take a second. Only the time that a site spends unreacted is counted, so a rate can exceed that step's. An H atom that splits off an arriving molecule on a metal is assumed not to return. The rate includes the wait for a molecule, so it can't exceed the collisions, and methods that all reach that limit may still differ on the barrier. Tunnelling, other conformers and a weakly bound molecule's free gliding are left out, so the spread isn't the whole error. These are single steps on an ideal face, and not rates of growth.", "celsius": [150, 250, 350, 450], "gas_pressure_Pa": 10, "log10_collisions_with_a_site_per_second": [4.4, 4.3, 4.3, 4.3], "the_whole_molecule": {"vibrations": "calculated", "entropy_of_adsorption_J_per_mol_K_at_250_C_and_1_bar": -178, "desorption": {"log10_prefactor_per_second_at_250_C": 17.4, "arrhenius_activation_energy_eV_at_250_C": {"r²SCAN+rVV10": 1.01, "rev-vdW-DF2": 0.69, "optB88-vdW": 0.77}, "log10_rate_constant_per_second": {"r²SCAN+rVV10": [5.4, 7.7, 9.2, 10.3], "rev-vdW-DF2": [9.1, 10.7, 11.8, 12.5], "optB88-vdW": [8.2, 10.0, 11.1, 12.0], "spread": [3.7, 3.0, 2.6, 2.2]}}, "log10_share_of_sites_taken_if_it_did_not_react": {"r²SCAN+rVV10": [-1.0, -3.4, -5.0, -6.1], "rev-vdW-DF2": [-4.8, -6.4, -7.5, -8.3], "optB88-vdW": [-3.8, -5.6, -6.9, -7.7], "spread": [3.8, 3.0, 2.5, 2.2]}}, "reactions": [{"equation": "benzotriazole → C₆H₄N₃* + H*, by N–H scission", "note": "By r²SCAN+rVV10 at 150 °C its H could return within a second, so its rate holds only if that H is carried off.", "vibrations": "calculated", "over_its_transition_state_from_the_bound_molecule": {"log10_prefactor_per_second_at_250_C": 13.1, "arrhenius_activation_energy_eV_at_250_C": {"r²SCAN+rVV10": 0.59, "rev-vdW-DF2": 0.63, "optB88-vdW": 0.65}, "log10_rate_constant_per_second": {"r²SCAN+rVV10": [6.1, 7.4, 8.3, 9.0], "rev-vdW-DF2": [5.6, 7.0, 8.0, 8.7], "optB88-vdW": [5.3, 6.8, 7.8, 8.6], "spread": [0.8, 0.6, 0.5, 0.4]}}, "log10_reverse_rate_constant_per_second": {"r²SCAN+rVV10": [1.6, 3.8, 5.3, 6.4], "rev-vdW-DF2": [2.8, 4.8, 6.1, 7.1], "optB88-vdW": [2.8, 4.8, 6.1, 7.1], "spread": [1.2, 1.0, 0.8, 0.7]}, "log10_chance_that_a_colliding_molecule_reacts_before_it_leaves": {"r²SCAN+rVV10": [-0.1, -0.5, -1.0, -1.4], "rev-vdW-DF2": [-3.5, -3.7, -3.8, -3.8], "optB88-vdW": [-2.8, -3.2, -3.3, -3.4], "spread": [3.4, 3.2, 2.8, 2.4]}, "log10_rate_per_site_per_second_if_it_were_the_only_reaction": {"r²SCAN+rVV10": [4.3, 3.9, 3.3, 2.9], "rev-vdW-DF2": [0.9, 0.6, 0.5, 0.5], "optB88-vdW": [1.5, 1.2, 1.0, 0.8], "spread": [3.4, 3.3, 2.8, 2.4]}}, {"equation": "benzotriazole → C₆H₅N₃*, with its ring open", "note": "By r²SCAN+rVV10 at 150 °C its product mostly falls back, so its rate rests on the assumed further step, and would be higher if that is quicker.", "vibrations": "calculated and estimated", "over_its_transition_state_from_the_bound_molecule": {"log10_prefactor_per_second_at_250_C": 13.1, "log10_rate_constant_per_second": {"r²SCAN+rVV10": [1.7, 3.9, 5.4, 6.5], "rev-vdW-DF2": [1.5, 3.7, 5.2, 6.3], "optB88-vdW": [2.3, 4.3, 5.7, 6.8], "spread": [0.8, 0.6, 0.5, 0.5]}}, "log10_rate_per_site_per_second_if_it_were_the_only_reaction": {"r²SCAN+rVV10": [-3.2, -5.1, -6.4, -7.4], "rev-vdW-DF2": [-9.3, -10.1, -10.7, -11.0], "optB88-vdW": [-8.0, -9.1, -9.8, -10.3], "spread": [6.1, 5.0, 4.3, 3.6]}}, {"equation": "benzotriazole → C₆H₄N₃* + H*, by C–H scission", "note": "By r²SCAN+rVV10 at 150 °C its H could return within a second, so its rate holds only if that H is carried off.", "vibrations": "calculated and estimated", "over_its_transition_state_from_the_bound_molecule": {"log10_prefactor_per_second_at_250_C": 13.1, "log10_rate_constant_per_second": {"r²SCAN+rVV10": [1.8, 3.9, 5.4, 6.5], "rev-vdW-DF2": [1.4, 3.6, 5.1, 6.3], "optB88-vdW": [0.3, 2.7, 4.4, 5.6], "spread": [1.5, 1.2, 1.0, 0.9]}}, "log10_rate_per_site_per_second_if_it_were_the_only_reaction": {"r²SCAN+rVV10": [0.8, 0.6, 0.5, 0.4], "rev-vdW-DF2": [-3.4, -2.8, -2.4, -2.0], "optB88-vdW": [-3.5, -2.9, -2.5, -2.1], "spread": [4.3, 3.5, 3.0, 2.5]}}]}, "run_times": ["placing of the adsorbate's starts, by geometry alone: 4 s on 4 vCPUs (Intel Xeon).", "relaxations with a learned potential, and not DFT, 2 runs (78 atoms): 1 to 28 s each on one shared H100.", "anneals by molecular dynamics, and relaxations with a learned potential, and not DFT, 4 runs (78 atoms): 21 to 70 s each on one shared H100.", "search for poses with the learned potential PET-MAD-S 1.6.0 and D3 (78 atoms): 1,348 s on 16 vCPUs (AMD EPYC).", "r²SCAN+rVV10 relaxation, with the learned potential PET-MAD choosing the steps, 10 runs (64 to 78 atoms): 88 to 558 s each on 16 vCPUs (AMD EPYC).", "r²SCAN+rVV10 single point, with a search for lower electronic states, 14 runs (64 to 78 atoms): 512 to 1,038 s each on 16 vCPUs (AMD EPYC).", "r²SCAN+rVV10 relaxation of a molecule in the DFT code, with the learned potential PET-MAD choosing the steps (14 atoms): 21 s on 8 vCPUs (AMD EPYC).", "r²SCAN+rVV10 single point of a molecule in the DFT code, with a search for lower electronic states (14 atoms): 35 s on 8 vCPUs (AMD EPYC).", "search for the step's paths with the learned potential PET-MAD and D3(BJ), 3 runs (78 atoms): 1,508 to 2,567 s each on 16 vCPUs (AMD EPYC).", "r²SCAN+rVV10 search for saddles and their ends in the DFT code, with the learned potential PET-MAD choosing the steps, 3 runs (78 atoms): 2,375 to 5,293 s each on 16 vCPUs (AMD EPYC).", "rev-vdW-DF2 single point of a molecule in the DFT code, with a search for lower electronic states (14 atoms): 18 s on 8 vCPUs (AMD EPYC).", "optB88-vdW single point of a molecule in the DFT code, with a search for lower electronic states (14 atoms): 21 s on 8 vCPUs (AMD EPYC).", "RPBE single point of a molecule in the DFT code, with a search for lower electronic states (14 atoms): 9 s on 8 vCPUs (AMD EPYC).", "rev-vdW-DF2 single point, with a search for lower electronic states, 2 runs (64 to 78 atoms): 217 to 415 s each on 16 vCPUs (AMD EPYC).", "optB88-vdW single point, with a search for lower electronic states, 2 runs (64 to 78 atoms): 224 to 562 s each on 16 vCPUs (AMD EPYC).", "RPBE single point, with a search for lower electronic states, 2 runs (64 to 78 atoms): 202 to 454 s each on 16 vCPUs (AMD EPYC).", "rev-vdW-DF2 single points on 3 structures in the DFT code, with a search for lower electronic states, 3 runs (78 atoms): 1,276 to 1,572 s each on 16 vCPUs (AMD EPYC).", "optB88-vdW single points on 3 structures in the DFT code, with a search for lower electronic states, 3 runs (78 atoms): 1,165 to 1,513 s each on 16 vCPUs (AMD EPYC).", "RPBE single points on 3 structures in the DFT code, with a search for lower electronic states, 3 runs (78 atoms): 972 to 1,390 s each on 16 vCPUs (AMD EPYC).", "r²SCAN+rVV10 force constants by finite differences in the DFT code, 3 runs (78 atoms): 4,520 to 5,568 s each on 16 vCPUs (AMD EPYC).", "r²SCAN+rVV10 force constants by finite differences in the DFT code (14 atoms): 409 s on 8 vCPUs (AMD EPYC)."]}